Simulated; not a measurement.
{"formula": "ZrTi3Pd12", "space_group": "P4/mmm", "property": "plasma frequency and Fermi velocity", "method": {"name": "r²SCAN", "program": "The DFT code and BoltzTraP2 26.3.1", "known_error": "In our tests on 28 metals, its plasma frequencies missed the measured ones by 13% in the median and were mostly too high, most of all in the magnets Fe and FeSn, at 1.7 and 2.6 times the measured."}, "notes": ["BoltzTraP2 interpolated the bands from 1377 irreducible k-points. The sums over the Fermi surface are at 300 K, without spin–orbit coupling. The plasma frequency is Drude's, unscreened. All electrons are taken to have one mean free path λ, which isn't calculated. Correlations that make electrons heavier are left out."], "values": {"plasma_frequency_eV": 2.28, "rms_fermi_velocity_1e5_m_per_s": 3.11, "resistivity_times_mean_free_path_1e-16_ohm_m2": 37.3, "lowest_plasma_frequency_eV": 1.93, "highest_plasma_frequency_eV": 2.44, "resistivity_times_mean_free_path_along_best_axis_1e-16_ohm_m2": 33.1, "resistivity_times_mean_free_path_along_worst_axis_1e-16_ohm_m2": 50.0}, "structure": {"cell": {"a": 3.924, "c": 15.645}, "sites": [["Zr", "1a", 0, 0, 0], ["Ti", "1b", 0, 0, 0.5], ["Ti", "2g", 0, 0, 0.254], ["Pd", "1c", 0.5, 0.5, 0], ["Pd", "1d", 0.5, 0.5, 0.5], ["Pd", "2h", 0.5, 0.5, 0.2533], ["Pd", "4i", 0, 0.5, 0.1301], ["Pd", "4i", 0, 0.5, 0.3765]], "relaxed_in": "r²SCAN", "starting_structure": "a calculated one from the Alexandria database"}, "ground_state": {"method": "r²SCAN", "program": "dft", "energy_above_hull_meV_per_atom": 14, "magnetic_order": "none"}, "notes_on_the_results": {"notes": ["The plasma frequency is 2.44 eV in the ab plane and 1.93 along c, with a root mean square of 2.28. On their own k-mesh, these sums have 0.31 states per eV and atom at the Fermi level.", "The resistivity times λ is 33.1 × 10⁻¹⁶ Ω m² in the ab plane and 50.0 along c, with a harmonic mean of 37.3."]}, "run_times": {"this_property": ["r²SCAN single point with band energies, 11 runs (16 atoms, 196 k-points): from 18 s (bands at 459 k-points) to 86 s (bands at 320 k-points) on 16 vCPUs, summing to 6.9 min.", "BoltzTraP2, band interpolation and Boltzmann transport, 5 runs (16 atoms, 11 bands): from 5 s (44 irreducible k-points) to 19 s (1,377 irreducible k-points) on 4 vCPUs (AMD EPYC), summing to 49 s.", "Together these used 1.9 vCPU-hours."]}}